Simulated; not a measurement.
{"formula": "TiCl3", "space_group": "C2/c", "property": "effective masses", "method": {"name": "r²SCAN+U+rVV10 without spin–orbit coupling or phonons, as the bare bands' conductivity masses, averaged over each edge's carriers at 300 K", "program": "The DFT code and BoltzTraP2 26.3.1"}, "notes": ["The layers lie in the ab plane.", "A carrier's mass is the harmonic mean over directions.", "The distance to the next band is the least at one k-point, among the states within 0.1 eV of the edge.", "The masses are averaged over magnetic domains.", "The moments are held in their order, which a real crystal may have lost at 300 K. Another order, even of nearly the same energy, can halve or double a heavy mass.", "Values are capped at 50 mₑ. A heavier mass is only rough, and the interpolation's noise can make it far too light.", "The magnetic cell is 4 times as large as the crystal's primitive cell. That folds the bands, so the next band can be the same one, brought from another wavevector.", "These masses can depend strongly on the U, and with the same U two codes differed by a quarter in one of our tests. Real carriers in such a crystal may hop as small polarons, which are left out.", "The remaining notes are on the crystal's structure and ground state.", "In our tests on five chlorides and bromides, the gap in r²SCAN with a U was up to 1.5 eV too narrow.", "r²SCAN+U+rVV10 can choose the wrong magnetic order, or give one to a crystal that really has none.", "A U can give moments to a compound with one d electron that really has none, as it does the metal SrVO₃, and VO₂, whose ions really pair."], "caution": "Some of these results are doubtful; see the notes after them.", "structure": {"cell": {"a": 6.11, "b": 10.896, "c": 11.623, "beta": 90.52}, "sites": [["Ti", "4e", 0, 0.0054, 0.25], ["Ti", "4e", 0, 0.3287, 0.25], ["Cl", "8f", 0.1484, 0.1672, 0.1302], ["Cl", "8f", 0.1815, 0.156, 0.6311], ["Cl", "8f", 0.1811, 0.5099, 0.6313]], "relaxed_in": "r²SCAN+U+rVV10 (U = 1.4 eV on Ti)", "starting_structure": "a measured one from the Crystallography Open Database"}, "values": {"electron_mass_mₑ": 15, "electron_masses_by_direction_mₑ": {"along a": 7.5, "along b": 19, "along c": "over 50"}, "electron_mass_within_layers_mₑ": 11, "electron_density_of_states_mass_mₑ": 8.7, "effective_density_of_conduction_states_at_300_K_per_cm3": 6.4e+20, "distance_to_the_next_conduction_band_of_its_spin_eV": 0.0, "hole_mass_mₑ": "over 50", "hole_masses_by_direction_mₑ": {"along b": "over 50", "at 17° from [10−1]": "over 50", "at 18° from [101]": "over 50"}, "hole_mass_within_layers_mₑ": "over 50", "hole_density_of_states_mass_mₑ": 15, "effective_density_of_valence_states_at_300_K_per_cm3": 1.4e+21, "distance_to_the_next_valence_band_of_its_spin_eV": 0.01}, "ground_state": {"method": "r²SCAN+U+rVV10", "program": "dft", "energy_above_hull_meV_per_atom": 0, "magnetic_order": "antiferromagnetic"}, "notes_on_the_results": {"notes": ["Electrons: 7.54 mₑ along a, 19.1 along b and 67 along c, with a harmonic mean of 15.0. Within the layers the mass runs from 7.54 mₑ along a to 19.1 along b, with a harmonic mean of 10.8. Their density-of-states mass, with all bands and valleys, is 8.66 mₑ. At the edge's own wavevector, the next band of its spin lies 0.03 eV higher. Among the states within 0.1 eV of the edge, that vertical distance falls to zero.", "Holes: 120 mₑ along b, 230 at 17° from [10−1] and 560 at 18° from [101], with a harmonic mean of 200. Within the layers the mass runs from 120 mₑ along b to 320 along a, with a harmonic mean of 170. Their density-of-states mass, with all bands and valleys, is 14.8 mₑ. At the edge's own wavevector, the next band of its spin lies 0.03 eV lower. Among the states within 0.1 eV of the edge, that vertical distance falls to about 0.01 eV.", "A check of the slopes at some points suggests that the interpolation makes the electrons about 8% too heavy.", "The remaining notes are on the crystal's structure and ground state.", "In its magnetic order, a distortion shifts atoms by up to 0.01 Å, which is averaged out in the structure that is given."], "on_the_method": {"known_error": "We have no test on magnets or on bands as narrow as its electrons' and holes', whose masses depend strongly on the functional and the U, and whose real carriers often hop as small polarons."}}, "run_times": {"this_property": ["r²SCAN+U+rVV10 single point with band energies, 8 runs (64 atoms, 40 k-points, spin-polarised): from 2.6 min (bands at 19 k-points) to 7.2 min (bands at 123 k-points) on 16 vCPUs (AMD EPYC), summing to 45 min.", "BoltzTraP2, band interpolation and Boltzmann transport (64 atoms, 48 bands, 102 irreducible k-points): 5 s on 4 vCPUs (AMD EPYC).", "Together these used 12 vCPU-hours."]}}